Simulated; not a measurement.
{"material": "amorphous W₆₂N₃₈", "nominal_atomic_percent": {"N": 38, "W": 62}, "how_its_cells_were_made": "The learned potential PET-MAD-S 1.6 cooled 6 melts of about 100 atoms (starting temperature 4000 to 4400 K) at 89 to 97 K/ps, with its pressure corrected to DFT's, to 45% of their starting temperature, and then to 300 K in a few ps. VASP, in r²SCAN at one k-point, without spin, then relaxed each glass's atoms and volume at 0 K. Springs keep nitrogen atoms from pairing while a cell is hot, so a real melt might lose that nitrogen as gas. So fast a quench leaves more disorder than a real glass has, and the composition may really crystallise or unmix.", "cell": "Number 4 of 6. One cell's values scatter about the glass's.", "atoms_in_the_cell": {"N": 38, "W": 62}, "structure": {"method": "A learned potential's quench, relaxed in r²SCAN by VASP.", "cubic_cell_side_angstrom": 10.872, "positions_angstrom": {"N": [[1.39, 3.97, 0.92], [8.67, 4.33, 8.0], [3.92, 7.15, 0.71], [7.58, 5.69, 4.39], [0.65, 6.69, 9.47], [6.44, 8.36, 0.69], [1.39, 6.5, 1.39], [1.03, 6.39, 5.26], [1.88, 8.64, 3.17], [1.87, 9.01, 9.16], [4.2, 3.98, 5.68], [8.69, 3.67, 5.38], [8.75, 8.94, 3.21], [9.36, 7.23, 5.97], [1.33, 3.02, 6.47], [7.12, 9.07, 8.77], [3.89, 3.08, 10.77], [2.43, 6.93, 7.46], [6.26, 5.61, 6.57], [7.7, 10.62, 5.35], [10.34, 6.58, 3.14], [0.57, 9.09, 0.57], [8.88, 8.47, 10.76], [8.67, 4.68, 2.34], [1.91, 9.5, 6.21], [10.71, 3.29, 3.06], [9.5, 5.78, 0.3], [6.3, 3.12, 8.12], [0.52, 4.05, 8.98], [9.84, 0.23, 6.9], [1.71, 1.68, 4.2], [10.55, 8.59, 7.67], [5.38, 10.09, 3.79], [4.82, 0.94, 5.77], [4.8, 4.92, 2.01], [8.95, 2.53, 10.03], [3.38, 1.63, 8.27], [0.01, 10.79, 4.33]], "W": [[4.63, 6.27, 9.87], [9.67, 9.52, 1.42], [3.57, 2.23, 4.78], [1.66, 6.64, 3.44], [6.31, 1.08, 4.24], [9.71, 1.31, 8.62], [2.04, 10.46, 4.36], [2.33, 2.01, 0.71], [6.36, 3.87, 5.11], [8.42, 6.89, 2.98], [2.06, 4.71, 5.69], [8.37, 5.54, 6.28], [3.95, 8.47, 3.43], [6.75, 9.27, 2.57], [2.2, 5.43, 8.8], [5.39, 9.7, 5.81], [8.64, 1.75, 5.88], [4.16, 5.62, 6.96], [5.59, 6.89, 1.82], [1.53, 2.26, 8.5], [6.07, 6.95, 4.82], [6.75, 4.68, 2.75], [3.32, 0.02, 6.88], [8.36, 4.01, 0.41], [0.31, 1.16, 2.71], [2.94, 5.25, 1.08], [10.63, 5.11, 1.95], [5.67, 4.13, 0.18], [4.55, 2.89, 2.61], [7.02, 1.82, 9.65], [0.25, 6.74, 7.0], [0.02, 2.92, 10.7], [7.37, 9.96, 10.67], [6.25, 1.55, 7.0], [0.48, 1.3, 5.89], [9.77, 5.56, 9.19], [4.38, 3.45, 8.85], [4.88, 1.26, 0.08], [0.47, 0.25, 10.57], [2.13, 7.77, 10.81], [7.69, 6.75, 10.86], [2.03, 10.03, 1.67], [10.57, 8.39, 9.63], [6.05, 7.69, 7.56], [9.07, 1.06, 0.74], [8.92, 0.11, 3.64], [4.33, 0.22, 2.36], [8.67, 7.71, 7.92], [7.94, 10.41, 7.47], [4.54, 9.18, 0.45], [0.73, 10.3, 7.83], [8.09, 8.58, 5.22], [3.64, 8.25, 8.52], [5.47, 10.34, 8.82], [6.84, 1.8, 1.74], [3.97, 5.34, 3.93], [6.95, 5.07, 8.65], [10.3, 3.69, 7.1], [2.87, 10.8, 9.6], [8.76, 2.82, 3.4], [1.82, 3.51, 2.99], [3.31, 8.11, 5.92]]}}, "density": {"method": "The volume that VASP's r²SCAN gave after the learned potential's quench.", "known_error": "Against 31 measured amorphous metals it was 3% high on average, and its root-mean-square error in a change was 9%.", "g_per_cm3": 15.4}, "resistivity": {"method": "Calculated by the Kubo–Greenwood formula, in r²SCAN without spin, by our plane-wave PAW DFT code, at 500 eV on a shifted 3×3×3 mesh. The formula's delta function is broadened to a half-width of 0.1 eV at 1/e of its height. The conductivity is averaged over the axes. The structure is VASP's relaxed one, with no thermal motion, so the temperature enters only by the Fermi function. Spin–orbit coupling, localisation beyond the cell, and a real sample's impurities, voids and surfaces are left out.", "known_error": "It narrowly missed our bar on 93 measured amorphous metals with under 40% of Mn, Fe and Co. It was about 10% low on average, and the root-mean-square error of the logarithm was 26% (32% among films), against 53% for one constant. By a split made afterwards, the 71 that are based on transition metals give 21% against 28%, with 83% of clearly different pairs in the right order, where our bar is 85%. All ten that measure over 300 µΩ cm came out at 0.4 to 0.7 of that. Only one of the 93 held nitrogen, and none was a boride or phosphide of an early transition metal.", "cautions": ["Some of these results are doubtful; see the notes after them."], "at_300_k_microohm_cm": 258.0, "at_other_broadenings_microohm_cm": {"0.05 eV": 296.0, "0.2 eV": 244.0, "0.4 eV": 220.0}, "notes_on_the_results": {"cautions": ["In this cell, the program found no broadening at which the conductivity is level at 300 K.", "The ten checked alloys that were calculated at over 200 µΩ cm came out at 0.5 to 1.4 of their measured values, and mostly too low."]}}, "density_of_states": {"method": "Our sums over the same levels, in r²SCAN without spin, by our plane-wave PAW DFT code, each broadened by exp(−x²/s²) with s = 0.15 eV, and counting both spins.", "known_error": "It wasn't checked against measurements. A measured Sommerfeld coefficient is larger than the bare one, by the electrons' coupling to vibrations and spins.", "at_the_fermi_level_per_ev_and_atom": 0.39}, "run_times": ["r²SCAN ground state and Kubo–Greenwood sums in our DFT code (100 atoms): 140 s on 16 vCPUs (AMD EPYC)."]}